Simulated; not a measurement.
{"formula": "CsHoCoSe3", "space_group": "Cmcm", "property": "refractive index and optical absorption", "method": {"name": "r²SCAN+rVV10 by independent particles, moved to HSE06's gap, without excitons, local fields, phonons or spin–orbit coupling", "program": "our DFT code", "known_error": "We have no test on magnets or with 4f electrons held in the core, and in our tests on 54 other crystals with direct gaps over 1.2 eV, it missed the refractive index measured below the gap by 3% on average."}, "notes": ["HSE06 can open a false gap in a magnetic chalcogenide, pnictide or intermetallic compound of V, Cr, Fe, Co or Ni that is really a metal, or make a real gap far too wide: in one of our tests three times the measured one.", "The onsets share the error of HSE06's gap. In our tests on 44 magnetic insulators of 3d metals, HSE06 missed the measured gap, mostly an edge of absorption, by 0.7 eV on average, and was usually too wide.", "The remaining notes are on the crystal's structure and ground state.", "Ho is calculated as trivalent, with its 4f electrons held in the core, so their moment and levels are left out. Its PAW file is pslibrary's, regenerated with an added f projector that was set by agreement with VASP.", "r²SCAN's large moments can open a gap in a chalcogenide or pnictide of Fe, Co or Ni that is really a metal, as FeSe is, though a real gap may also be over twice as wide.", "r²SCAN+rVV10 can choose the wrong magnetic order, or give one to a crystal that really has none."], "caution": "Some of these results are doubtful; see the notes after them.", "values": {"refractive_index_at_long_wavelengths": 2.32, "electronic_permittivity": 5.37, "refractive_index_at_589_nm": 2.56, "refractive_index_at_589_nm_by_polarisation": {"along a": 2.65, "along b": 2.26, "along c": 2.74}, "birefringence_at_long_wavelengths": 0.259, "birefringence_at_589_nm": 0.478, "abbe_number": null, "onset_of_direct_absorption_at_1_per_μm_eV": 2.3, "onset_above_band_gap_eV": 0.13, "onset_of_direct_absorption_at_10_per_μm_eV": 2.56, "direct_absorption_at_589_nm_per_μm": 0, "efficiency_of_an_ideal_solar_cell_0.5_μm_thick_by_direct_absorption_percent": 15.2}, "structure": {"cell": {"a": 4.074, "b": 15.809, "c": 10.758}, "sites": [["Cs", "4c", 0, 0.2598, 0.25], ["Ho", "4a", 0, 0, 0], ["Co", "4c", 0, 0.5356, 0.25], ["Se", "4c", 0, 0.9468, 0.25], ["Se", "8f", 0, 0.3824, 0.5618]], "relaxed_in": "r²SCAN+rVV10", "starting_structure": "a calculated one from the Materials Project"}, "ground_state": {"method": "r²SCAN+rVV10", "program": "our DFT code", "energy_above_hull_meV_per_atom": 0, "magnetic_order_without_4f_moments": "antiferromagnetic"}, "notes_on_the_results": {"notes": ["Every transition is moved up by 1.32 eV, which makes the least direct gap 2.30 eV, as in HSE06. The band gap in HSE06 is 2.16 eV, and without phonons nothing is absorbed between the two.", "The transition across r²SCAN+rVV10's least direct gap is weak: its Kane energy 2|p|²/m is 0.21 eV, as a mean over polarisations (0.63 along a, 0.00 along b and 0.00 along c). The first transition at that point whose mean Kane energy is 1 eV or more lies 2.00 eV higher.", "Some polarisation reaches 1 per μm at 2.30 eV, and at 2.99 eV all of them do, a spread of 0.69 eV. By axis, it is first reached at 2.30 eV along a, 2.99 eV along b and 2.42 eV along c.", "Up to 9 eV, the mean ε₂, smoothed, has peaks of 2.2 at 2.6 eV, 3.4 at 3.5 eV and 6.6 at 7.2 eV.", "The mean index rises by 0.4531 from 656 to 486 nm, for an Abbe number of 3.4, which doesn't count, since the crystal absorbs at or near those wavelengths.", "Sunlight (AM1.5G) offers 11.3 mA/cm² above the band gap of 2.16 eV, of which a film 500 nm thick on a mirror, with no reflection at its front, absorbs 8.9 by direct transitions. With only the radiative loss of a perfect absorber with that gap, a film's efficiency would be 15.2%. That is as uncertain as the absorption near the edge.", "The shift exceeds the gap that it corrects, so the strength of the absorption near the edge is uncertain. Where that absorption is strong, the index is uncertain too, even at long wavelengths. In a magnet one shift for all transitions is crude, and those within an ion's own shell, which colour many such crystals, are missing. The 4f electrons of Ho are held in the core, so every transition from or to them is missing, and the real crystal can absorb light below these onsets."]}, "run_times": {"this_property": ["Our DFT code, HSE06 single point with band energies (24 atoms, 12 k-points, bands at 11 k-points, spin-polarised): 20 min on 32 vCPUs (AMD EPYC).", "Our DFT code, r²SCAN+rVV10 single point with independent-particle optics, 2 runs (24 atoms, 60 k-points, spin-polarised): 1.7 min (1 k-point for the optics, 78 empty bands) and 51 min (162 empty bands) on 16 vCPUs (AMD EPYC).", "Together these used 25 vCPU-hours."]}}